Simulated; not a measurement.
{"formula": "Y4Mg3Fe", "space_group": "P4/mmm", "property": "optical response and colour of a metal", "method": {"name": "r²SCAN", "program": "dft", "known_error": "In our tests on 21 metals, its reflectance near 633 nm missed the measured one by 4 percentage points in the median, but by 19 to 28 in copper, TiN and AuAl₂, and in an earlier test by 38 in VN."}, "notes": ["The spectrum is that of independent particles, without local fields or spin–orbit coupling. The free electrons' damping isn't calculated, but taken as 0.1 eV. The transitions between bands are smeared by 0.1 eV, and their lifetimes, which would smooth peaks and dips, are left out.", "A reflectance is a flat surface's at normal incidence, and the colour is that of its mirror reflection in daylight. They and ε are means over polarisations. The film is free-standing and has that mean ε, and the sunlight is AM1.5G. The sphere is far smaller than the wavelength, and a value for a range is a mean over photon energy. The dip is the lowest clear local minimum from 390 to 750 nm, and its place is only rough.", "These are the figures of the magnetic order that is given, and can change much with that order. The plasma energy and colour can be far off if the moments are false.", "The lowest plasmon is taken as the first energy at which ε₁ rises through zero with an ε₂ under 2, or under 5 if that zero is sharp. The strongest peak of energy loss can lie far higher. Over 8 eV ε₁ often grazes zero, so the plasmon can be many eV wide, and another zero could have counted. Its energy hasn't been tested against measurement.", "The remaining notes are on the crystal's structure and ground state.", "r²SCAN puts the magnetic metals Cr, Fe and Co too low in energy beside many of their compounds, so one that has been made can seem unstable, most of all where that element is among its competing phases.", "r²SCAN can give a metal moments that are too large, or that the real one lacks, and can choose the wrong order."], "caution": "The crystal's structure or ground state is in some doubt; see the notes after the results.", "values": {"unscreened_plasma_energy_of_free_electrons_eV": 2.98, "least_unscreened_plasma_energy_over_polarisations_eV": 2.74, "polarisation_of_plasmon_and_onset": "across c", "lowest_plasmon_eV": 11.89, "interband_onset_eV": null, "reflectance_percent": {"450 nm": 53, "550 nm": 48, "633 nm": 50, "650 nm": 52}, "permittivity_at_633_nm": {"ε1": -1.5, "ε2": 14}, "dip_in_reflectance": {"wavelength_nm": 580, "reflectance_percent": 48}, "interband_ε2": {"0.5 eV": 58, "0.75 eV": 33, "1 eV": 21, "1.25 eV": 19, "1.5 eV": 18, "2 eV": 14, "3 eV": 10, "5 eV": 5.4}, "plasmonic_quality_−ε1/ε2_at_633_nm": 0.11, "colour_CIELAB": {"L*": 75, "a*": 1, "b*": -3, "C*": 4}, "sunlight_absorbed_by_an_opaque_piece_percent": 44, "daylight_through_a_10_nm_film_percent": 31, "width_of_hyperbolic_range_eV": 0.0, "absorption_of_a_small_sphere_in_water_um2_per_um3": {"400 to 700 nm": 20, "700 to 1350 nm": 7.5}, "mean_interband_ε2_from_800_to_2500_nm": 27}, "structure": {"cell": {"a": 3.645, "c": 15.714}, "sites": [["Y", "2g", 0, 0, 0.13], ["Y", "2g", 0, 0, 0.3955], ["Mg", "1c", 0.5, 0.5, 0], ["Mg", "2h", 0.5, 0.5, 0.2601], ["Fe", "1d", 0.5, 0.5, 0.5]], "relaxed_in": "r²SCAN", "starting_structure": "a guess, made by putting other elements into a known structure and scaling its cell"}, "ground_state": {"method": "r²SCAN", "program": "dft", "energy_above_hull_meV_per_atom": 70, "magnetic_order": "ferromagnetic"}, "notes_on_the_results": {"notes": ["The free electrons' plasma energy is 2.98 eV (3.1 across c and 2.7 along c). The plasmon is given for light polarised across c, where the crystal conducts best. That polarisation's ε₁ first rises through zero at 2.06 eV, but with an ε₂ of 12 that is too damped to count as a plasmon. The lowest zero that is sharp, or has little loss, is the plasmon at 11.89 eV.", "For light polarised across c, the ε₂ of the transitions between bands is already over 1 at 0.3 eV, the lowest energy that is looked at, so no onset is given. A clear window, in which it stays under 1 just above the plasmon, is looked for only where the plasmon lies under 5 eV.", "At 633 nm, depending on the polarisation, it reflects 49% across c and 52% along c, a contrast of 3 points.", "The absorption of a small sphere of it in water has no strong, clear peak between 0.5 and 5 eV, but rises to 89 μm² per μm³ by 5 eV. The sphere's plasmon needs ε₁ near −3.5 and a small ε₂.", "From 2.07 eV to 2.41 eV, ε₁ is negative for one polarisation and positive for another. But to count as hyperbolic it has to be larger in size than ε₂ in both, and no such range is 0.05 eV wide. Within that stretch it comes nearest at 2.20 eV, where ε is 1.4 + 13i across c and −3.0 + 16i along c.", "The remaining notes are on the crystal's structure and ground state.", "The crystal's relaxation moved far from the starting structure."]}, "run_times": {"this_property": ["r²SCAN single point with independent-particle optics (8 atoms, 400 k-points, 83 empty bands, k·p interpolation between the k-points, spin-polarised): 38 min on 4 vCPUs (AMD EPYC)."]}}